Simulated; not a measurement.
{"formula": "Mn2ZnAs2", "space_group": "C2", "property": "relaxed structure and ground state", "method": {"name": "r²SCAN+rVV10", "program": "dft", "in_general": "The crystal is relaxed with density functional theory in a plane-wave PAW code, using r²SCAN+rVV10, with spin. That is r²SCAN, a meta-GGA functional, with the nonlocal rVV10 term for dispersion forces. DFT starts from a learned potential's guess (PET-MAD or PET-OMat) where that lies near the starting structure, and from the starting structure too where the guess goes far. A few collinear magnetic orders are tried wherever a moment survives, and the relaxation keeps the starting symmetry unless such an order lowers it. All this is at 0 K, for perfectly ordered crystals, without zero-point energy, spin–orbit coupling or a Hubbard U.", "caveats": ["This follows a structure of 1991, with all the Zn in octahedra. The real crystal may have Zn and Mn mixed."]}, "structure": {"cell": {"a": 6.573, "b": 4.428, "c": 6.697, "beta": 100.05}, "sites": [["Mn", "4c", 0.1679, 0, 0.3735], ["Zn", "2a", 0, 0.7622, 0], ["As", "4c", 0.2216, 0.9875, 0.761]], "relaxed_in": "r²SCAN+rVV10", "starting_structure": "a calculated one from the Materials Project", "before_relaxation": {"space_group": "P-3m1", "cell": {"a": 3.958, "c": 6.418}, "sites": [["Mn", "2d", "1/3", "2/3", 0.3775], ["Zn", "1a", 0, 0, 0], ["As", "2d", "1/3", "2/3", 0.7563]]}}, "values": {"volume_Å3_per_atom": 19.2, "density_g_per_cm3": 5.62, "formation_energy_eV_per_atom": -0.298, "cohesive_energy_eV_per_atom": 3.24, "band_gap_eV": 0.57, "least_direct_gap_eV": 0.68, "magnetic_order": "antiferromagnetic", "net_spin_moment_μB_per_formula_unit": 0.0, "largest_atomic_spin_moment_μB": 3.92}, "notes_on_the_results": {"notes": ["Relaxed Mn₂ZnAs₂: space group C2, 5 atoms in the primitive cell, 19.20 Å³ per atom, 5.62 g/cm³", "The crystal began in space group P-3m1 with 5 atoms in the primitive cell, and lost some of that symmetry.", "Neighbours: Mn has 4 As (1 at 2.50, 2 at 2.56 and 1 at 2.59 Å), 1 Zn at 2.76 Å and 3 Mn (2 at 2.88 and 1 at 3.01 Å) [MnAs₄ tetrahedron, angles 100 to 121°]. Zn has 4 As (2 at 2.52 and 2 at 2.55 Å) and 2 Mn at 2.76 Å [ZnAs₄, with angles of 99, 103, 122 and 134°]. As has 4 Mn (1 at 2.50, 2 at 2.56 and 1 at 2.59 Å) and 2 Zn at 2.52 and 2.55 Å. The shortest Zn–Zn distance is 3.96 Å.", "Formation energy: −0.298 eV per atom, from antiferromagnetic δ-Mn (space group Im-3m, lower in r²SCAN+rVV10 than its usual form), hcp Zn (space group P6_3/mmc) and grey As (space group R-3m).", "Magnetism: antiferromagnetic, with no net moment. Spins are opposed in all of the Mn–Mn pairs at 2.88 Å and in none at 3.01 Å. The moments within atomic spheres, whose radii are about 0.4 of each atom's shortest bond and so grow with it, are Mn ±3.92 μB.", "This is the lowest state found from 19 collinear starts. On one structure from earlier in the search, far from the final one, rougher runs with fewer k-points give the states these energies in meV per Mn, by the share of Mn–Mn pairs that are opposed: this order (2/3 at 2.93 Å, none at 5.07 Å and 1/3 at 5.48 Å), −337; all at 2.93 Å, all at 5.07 Å and all at 5.48 Å, −333; 2/3 at 2.93 Å, 1/3 at 5.07 Å and 1/3 at 5.48 Å, −321; 1/3 at 2.93 Å, all at 5.07 Å and 2/3 at 5.48 Å, −214; parallel, 0. With each relaxed and with the full k-points, this state lies 359 meV per Mn below parallel spins. The list leaves out further states, from −316 up. In the list, the states at −333, −214 and 0 are metals.", "Parallel spins gain 145 meV per Mn by a distortion that changes the crystal's symmetry, to which an opposed order led, and the comparison allows for that.", "Band gap (r²SCAN+rVV10): 0.57 eV, indirect. The least direct gap is 0.68 eV. That is in the zone of the magnetic cell, which is twice as large as the crystal's primitive cell and folds its bands."]}, "run_times": {"this_calculation": ["The learned potential PET-OMat, first guess at the structure, which DFT may not use (5 atoms): 8 s on 4 vCPUs (AMD EPYC).", "r²SCAN+rVV10 single point, 7 runs (spin-polarised): from 6 s (5 atoms, 576 k-points, light settings) to 12 s (10 atoms, 225 k-points, light settings) on 4 vCPUs, summing to 68 s.", "r²SCAN+rVV10 single point, 30 runs (spin-polarised): from 6 s (10 atoms, 288 k-points, light settings) to 68 s (20 atoms, 256 k-points) on 16 vCPUs, summing to 10 min.", "r²SCAN+rVV10 relaxation, 15 runs (spin-polarised): from 9 s (5 atoms, 450 k-points, 2 steps) to 93 s (20 atoms, 105 k-points, 6 steps) on 16 vCPUs, summing to 8.9 min.", "r²SCAN+rVV10 single point with band energies, 3 runs (10 atoms, 210 k-points, spin-polarised): from 21 s (bands at 30 k-points) to 36 s (bands at 52 k-points) on 16 vCPUs, summing to 92 s.", "Together these used 5.6 vCPU-hours."]}}